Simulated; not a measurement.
{"formula": "Ba2NbN3", "space_group": "C2/c", "property": "Seebeck coefficient against doping and temperature", "of": {"carriers": "holes"}, "method": {"name": "Boltzmann equation at a constant relaxation time, on HSE06's bands with spin–orbit coupling, as our own script fitted them to its levels and r²SCAN's", "program": "The DFT code and BoltzTraP2 26.3.1", "known_error": "In our only tests with gaps over 1 eV in r²SCAN, on three oxides and TiCoSb, whose gaps reach 2.2 eV, it fell short of all 14 measured coefficients, typically by a third."}, "notes": ["BoltzTraP2 interpolated the bands from 92 k-points that symmetry leaves distinct, and misses further points near the edges by about 4 meV.", "Each mass is that of one parabolic band with as many holes and the same conductivity or Seebeck coefficient.", "The values without an axis are for grains of all orientations side by side. In so low a symmetry the axes are the conductivity's principal ones, which are found anew at each doping and temperature.", "While one sign of carrier conducts, the coefficient depends on how the relaxation time changes with energy, and not on its length. The second set of values has scattering in proportion to the density of states, which in doped crystals missed measurements by more, nearly always falling short, and sometimes had the wrong sign.", "Doping only moves the Fermi level in the static crystal's bands, which is crude at 10²¹ per cm³. Phonon drag and polarons are left out, and whether the crystal can be so doped or so heated isn't calculated.", "The remaining notes are on the crystal's structure and ground state.", "The gap in r²SCAN is typically 20 to 30% too narrow, by our tests."], "caution": "Some of these results are doubtful; see the notes after them.", "values": {"net_doping_per_cm3": [1e+18, 1e+19, 1e+20, 1e+21], "seebeck_coefficient_microvolt_per_K": {"300 K": [622, 426, 240, 102], "600 K": [744, 546, 350, 169], "900 K": [797, 599, 402, 209]}, "seebeck_coefficient_with_scattering_by_density_of_states_microvolt_per_K": {"300 K": [527, 330, 144, 5], "600 K": [648, 450, 255, 80], "900 K": [718, 520, 323, 137]}, "seebeck_coefficient_by_axis_microvolt_per_K": {"best conducting": {"300 K": [617, 420, 235, 101], "600 K": [743, 545, 350, 171], "900 K": [801, 603, 405, 214]}, "second": {"300 K": [628, 431, 245, 94], "600 K": [738, 539, 343, 158], "900 K": [788, 590, 392, 199]}, "third": {"300 K": [634, 437, 252, 118], "600 K": [755, 557, 361, 177], "900 K": [798, 600, 402, 207]}}, "conductivity_over_relaxation_time_1e18_per_ohm_m_s": {"300 K": [0.012, 0.12, 1.1, 7.6], "600 K": [0.0067, 0.067, 0.65, 5.3], "900 K": [0.0046, 0.046, 0.45, 4.0]}, "conductivity_over_relaxation_time_by_axis_1e18_per_ohm_m_s": {"best conducting": {"300 K": [0.022, 0.21, 2.0, 13], "600 K": [0.011, 0.11, 1.1, 9.1], "900 K": [0.0079, 0.079, 0.78, 7.0]}, "second": {"300 K": [0.0092, 0.092, 0.86, 5.5], "600 K": [0.0051, 0.051, 0.49, 3.8], "900 K": [0.0033, 0.033, 0.33, 2.8]}, "third": {"300 K": [0.0058, 0.058, 0.55, 4.0], "600 K": [0.0036, 0.036, 0.35, 3.0], "900 K": [0.0025, 0.025, 0.25, 2.2]}}, "fermi_level_below_the_valence_band_top_eV": {"300 K": [-0.12, -0.06, 0.01, 0.09], "600 K": [-0.32, -0.2, -0.08, 0.05], "900 K": [-0.55, -0.38, -0.2, -0.01]}, "conductivity_mass_in_electron_masses": {"300 K": [2.3, 2.3, 2.5, 3.7], "600 K": [4.2, 4.2, 4.3, 5.3], "900 K": [6.2, 6.2, 6.2, 7.0]}, "seebeck_mass_in_electron_masses": {"300 K": [2.7, 2.7, 2.9, 3.7], "600 K": [3.5, 3.5, 3.5, 3.6], "900 K": [3.5, 3.5, 3.5, 3.5]}, "highest_power_factor_over_relaxation_time_1e10_W_per_m_K2_s": {"300 K": 8.7, "600 K": 15, "900 K": 18}, "doping_at_that_power_factor_per_cm3": {"300 K": 5e+20, "600 K": 9e+20, "900 K": 1e+21}, "seebeck_coefficient_at_that_power_factor_microvolt_per_K": {"300 K": 140, "600 K": 177, "900 K": 209}, "gap_of_these_bands_eV": 2.92}, "structure": {"cell": {"a": 6.174, "b": 11.815, "c": 13.278, "beta": 91.49}, "sites": [["Ba", "8f", 0.2426, 0.1138, 0.4237], ["Ba", "8f", 0.2464, 0.1986, 0.8569], ["Nb", "8f", 0.2386, 0.498, 0.3338], ["N", "4e", 0, 0.0063, 0.25], ["N", "4e", 0, 0.567, 0.25], ["N", "8f", 0.1852, 0.3435, 0.3707], ["N", "8f", 0.223, 0.0895, 0.0495]], "relaxed_in": "r²SCAN", "starting_structure": "a calculated one from the Materials Project"}, "ground_state": {"method": "r²SCAN", "program": "dft", "energy_above_hull_meV_per_atom": 0, "magnetic_order": "none"}, "notes_on_the_results": {"notes": ["The bands are r²SCAN's, corrected by a fit to HSE06's own levels at 48 k-points. Near the edges the fit misses a point that is left out of it by about 8 meV, on average.", "The bands have a gap of 2.92 eV, against a gap of 2.32 eV in r²SCAN with spin–orbit coupling.", "Within 0.3 eV of their top, the valence bands have maxima at the zone-boundary point k = (0, 1, 0) (one valley), at the zone-boundary point k = (0, 1, 0) (one valley, 0.06 eV lower), at a point near k = (0.19, 0, −0.44) (2 valleys, 0.09 eV lower), at Γ (one valley, 0.11 eV lower) and further off at other points. Here k is in the reciprocal axes of the conventional cell. Near the valence band's top the fit misses one of HSE06's own levels by 34 meV, so a valley there may be only the fit's, and the holes' masses and coefficients may be well off. Valleys with a barrier of under 15 meV between them count as one.", "The highest power factor is sought among the dopings of 10¹⁷ to 10²¹ per cm³ that give the coefficient the carriers' own sign, and leave the Fermi level within 0.5 eV of the gap. At 900 K it is still rising at one of those limits."]}, "run_times": {"this_property": ["r²SCAN+SOC single point with band energies, 5 runs (24 atoms, 24 k-points): from 19 s (bands at 11 k-points) to 72 s (bands at 60 k-points) on 16 vCPUs (AMD EPYC), summing to 3.2 min.", "Gaussian-process model of a hybrid's correction to the bands, 4 runs: 2 to 3 s each on 4 vCPUs (AMD EPYC), summing to 9 s.", "HSE06+SOC single point with band energies, 7 runs (24 atoms, 12 k-points, bands at 6 k-points, light settings): 84 to 99 s each on 32 vCPUs (AMD EPYC), summing to 11 min.", "BoltzTraP2, band interpolation and Boltzmann transport (24 atoms, 23 bands, 92 irreducible k-points): 7 s on 4 vCPUs (AMD EPYC).", "BoltzTraP2, band interpolation and search for valleys (24 atoms, 23 bands, 92 irreducible k-points): 4 s on 4 vCPUs (AMD EPYC).", "Together these used 6.6 vCPU-hours."]}}